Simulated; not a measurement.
{"formula": "Zn4B6O13", "space_group": "I-43m", "property": "point defect", "of": {"defect": "interstitial O"}, "method": {"name": "DD-RSH-CAM supercell at one k-point, with the atoms held where r²SCAN left them after a search in PBEsol, and corrected for its size", "program": "VASP 6.6.1, with our DFT code for the band gap and the permittivities, and pydefect 0.10.1 for the correction"}, "notes": ["Only its likeliest places were calculated, so a lower one may have been missed.", "The remaining notes are on the crystal's structure and ground state.", "The gap in r²SCAN is typically 20 to 30% too narrow, by our tests."], "caution": "Some of these results are doubtful; see the notes after them.", "structure": {"cell": {"a": 7.462}, "sites": [["Zn", "8c", 0.1527, 0.1527, 0.1527], ["B", "12d", 0.25, 0.5, 0], ["O", "2a", 0, 0, 0], ["O", "24g", 0.14, 0.14, 0.4151]], "relaxed_in": "r²SCAN", "starting_structure": "a measured one from the Crystallography Open Database"}, "values": {"stable_charges": null, "transition_levels": null}, "ground_state": {"method": "r²SCAN", "program": "our DFT code", "energy_above_hull_meV_per_atom": 0, "magnetic_order": "none"}, "notes_on_the_results": {"notes": ["Charges from +2 to −2 were calculated, in a supercell of 92 atoms whose images lie 10.6 Å apart. There, at one mean-value k-point, away from Γ, VASP relaxed 17 defect structures with PBEsol, and then, with r²SCAN, the best at each charge that the defect held. A relaxation stops, often at its first step in the second functional, once it is predicted to gain under 4 meV more in the first or 8 meV in the second, and that gain is counted. One that runs out of steps may have up to 50 meV left. The size correction (after Kumagai and Oba) uses a static permittivity of 7.3.", "VASP then ran DD-RSH-CAM on five of the defect's structures and on the perfect cell, with the atoms held. Those are the states that were stable in r²SCAN or might become so, and the hybrid hasn't tested any other charge. The valence-band top is the perfect cell's highest level, moved by r²SCAN's step from its k-point to the true top, and the gap of 7.6 eV is DD-RSH-CAM's by our DFT code. DD-RSH-CAM's share of exact exchange falls from 100% at short range to 32% at long range, which is the inverse of the crystal's electronic permittivity, and is half way between at 0.3 Å.", "Its levels in DD-RSH-CAM aren't settled, since at a charge of +2 a carrier has a wide orbital, which in so small a cell gains up to 0.6 eV too much by exchange with itself.", "Counting from the valence-band top, the study from r²SCAN's energies, in HSE06's gap of 5.5 eV, has (+1/0) at 1.10 eV; (0/−1) at 3.16 eV; (−1/−2) at 4.19 eV. That puts (+1/0) 4.38 eV, (0/−1) 2.32 eV and (−1/−2) 1.29 eV below HSE06's conduction-band bottom.", "These further numbers aren't settled. By DD-RSH-CAM's own states, at +2, +1, 0, −1 and −2, (+2/+1) lies 0.48 eV above the valence-band top, (+1/0) lies 1.59 eV above the valence-band top, (0/−1) lies 2.47 eV below the conduction-band bottom and (−1/−2) lies 1.72 eV below the conduction-band bottom. The energy of so spread a hole depends on the cell. At its one k-point, the perfect crystal's highest filled level lies 0.06 eV below the valence-band top, and the hole gains up to 0.60 eV by exchange with itself."], "on_the_method": {"known_error": "This sort of defect wasn't checked systematically, but donors' levels deeper than 0.1 eV were 0.4 eV from measured ones on average, and anion vacancies' 0.2 eV."}}, "run_times": {"this_property": ["Our DFT code, r²SCAN DFPT permittivity and Born charges with their ground state (23 atoms, 4×4×4 k-mesh, further k-points of its own for the field's response): 8 s on 16 vCPUs (AMD EPYC).", "Our DFT code, RPA@r²SCAN dielectric matrix at one q-point with its ground state (23 atoms, 2×2×2 k-mesh, 867 empty bands, 150 eV screening cutoff): 25 s on 16 vCPUs (Intel Xeon).", "Our DFT code, DD-RSH-CAM single point (23 atoms, 3×3×3 k-mesh): 27 s on 16 vCPUs (Intel Xeon).", "Our DFT code, DD-RSH-CAM's screened stand-in single point with band energies (23 atoms, 3×3×3 k-mesh, bands at 1 k-point): 31 s on 16 vCPUs (Intel Xeon).", "Our DFT code, r²SCAN single point (23 atoms, 4×4×4 k-mesh): 10 s on 4 vCPUs (AMD EPYC).", "Our DFT code, HSE06 single point with band energies (23 atoms, 3×3×3 k-mesh, bands at 1 k-point): 18 s on 16 vCPUs (AMD EPYC).", "Our DFT code, r²SCAN single point with band energies (23 atoms, 5×5×5 k-mesh, bands at 4 k-points): 12 s on 4 vCPUs (AMD EPYC).", "Our DFT code, r²SCAN DFPT Γ-point phonons, permittivity and Born charges with their ground state (23 atoms, 4×4×4 k-mesh, further k-points of its own for the field's response): 81 s on 4 vCPUs (AMD EPYC 9R45).", "pydefect, finite-size charge corrections, 20 runs: 2 to 5 s each on 4 vCPUs, summing to 49 s.", "Its runs, timed or not, include those on the perfect crystal, and the semilocal search for the defect's structures."]}}